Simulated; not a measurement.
{"formula": "YbAg2", "space_group": "I4/mmm", "property": "surface energy and work function", "of": {"face": "(1 0 1)", "terminations": ["half a plane of Ag, with Yb at 1.11 Å beneath it as cut", "half a plane of Ag, with Ag at 1.20 Å beneath it as cut"]}, "method": {"name": "r²SCAN on a slab", "program": "dft", "known_error": "In our r²SCAN tests on four faces of Fe and Ni, work functions were 0.25 to 1.0 eV too low, and Fe's mean surface energy matched measurement; other magnets' are untested."}, "notes": ["The slab was started in the crystal's magnetic order, and no other was tried at the face.", "The surface stress is rough: in our test on one face of a metal, it went from 0.8 to 1.9 N/m with the mesh and the thickness.", "The cut leaves half of one plane on each side, and a face that ends in a whole plane can have very different values.", "The cut breaks 24.2 Yb–Ag (3.07 to 3.08 Å), 13.4 Ag–Ag (2.96 to 3.31 Å) and 5.4 Yb–Yb (3.67 Å) bonds per nm², for the two new faces together.", "The slab's two sides differ, so its energy and stress are their means, and any pair of numbers is in the order of the terminations.", "The slab is bare and stoichiometric. A learned potential (PET-OMat) chose its cut and starting positions, from which r²SCAN relaxed it, with its middle held. A reconstruction may have been missed, and no other thickness was tried.", "The values leave out spin–orbit coupling.", "The remaining notes are on the crystal's structure and ground state.", "A real form can lie above another if it is made at high pressure or temperature. DFT can also misrank two forms, as r²SCAN puts rutile above anatase, and hcp Co above bcc.", "r²SCAN binds trivalent Yb too weakly, by about 0.6 eV for each Yb atom beyond its usual error, and divalent YbCl₂ by 0.4, in our tests against measurement. It also puts Yb's filled 4f levels too high, which narrows the gap of a compound of divalent Yb or closes it."], "caution": "Some of these results are doubtful; see the notes after them.", "structure": {"cell": {"a": 3.674, "c": 9.452}, "sites": [["Yb", "2a", 0, 0, 0], ["Ag", "4e", 0, 0, 0.3247]], "relaxed_in": "r²SCAN", "starting_structure": "a calculated one from the Materials Project", "slab": {"atoms": 36, "thickness_A": 10.3, "surface_cell": {"a": 7.35, "b": 10.79, "gamma": 109.9}}}, "values": {"mean_surface_energy_J_per_m2": 1.08, "work_function_eV": [3.31, 3.95], "mean_tensile_surface_stress_averaged_over_directions_N_per_m": 0.3, "outer_atoms_move_out_from_slab_middle_A": [{"Ag": -0.3}, {"Ag": -0.21}]}, "ground_state": {"method": "r²SCAN", "program": "dft", "energy_above_hull_meV_per_atom": 34, "magnetic_order": "antiferromagnetic", "kind_of_order_is_decided_in_this_method": false}, "notes_on_the_results": {"notes": ["Those differ slightly, which adds to the error of any difference between the runs, and can by itself fail a check.", "Another cut of this face gives 1.12 J/m², as the mean of its two sides.", "Another cut of this face gives 1.11 J/m².", "The remaining notes are on the crystal's structure and ground state.", "The crystal lies 34 meV per atom above another structure of this formula, one from the Materials Project in space group Imma.", "The magnetic order is undecided, since the lowest states are too close to rank with confidence. DFT often gives a metal weak moments that the real one lacks, so this one's may not be real.", "Spin–orbit coupling takes the ground state's density of states at the Fermi level from 1.09 to 1.88 per eV per atom. So large a change may come from a sharp peak, and is then unreliable."]}, "run_times": {"this_property": ["The learned potential PET-OMat, first guess at the structure, which DFT may not use (6 atoms): 9 s on 4 vCPUs (AMD EPYC).", "The learned potential PET-OMat, screening and relaxations of candidate slabs, 3 runs (at most 96 atoms): from 30 s (1 face) to 2.4 min (12 faces) on 16 vCPUs, summing to 3.4 min.", "r²SCAN relaxation in a fixed cell (12 atoms, 49 k-points, spin-polarised, cell with vacuum, 5 steps): 4.3 min on 16 vCPUs (AMD EPYC).", "r²SCAN single point, 3 runs (spin-polarised): from 94 s (6 atoms, 1,573 k-points) to 2.5 min (12 atoms, 121 k-points, cell with vacuum) on 16 vCPUs, summing to 5.7 min.", "r²SCAN single point (18 atoms, 121 k-points, spin-polarised, cell with vacuum): 29 min on 32 vCPUs (Intel Xeon).", "r²SCAN relaxation in a fixed cell, 4 runs (spin-polarised, cell with vacuum): from 25 s to 2.9 min (both of those: 18 atoms, 35 k-points, 4 steps) on 16 vCPUs, summing to 5.6 min.", "r²SCAN single point, with its SCF unconverged (18 atoms, 121 k-points, spin-polarised, cell with vacuum): 6.3 min on 16 vCPUs (AMD EPYC).", "r²SCAN single point, 5 runs (spin-polarised): from 31 s (6 atoms, 1,672 k-points) to 7.7 min (36 atoms, 48 k-points, cell with vacuum) on 16 vCPUs, summing to 19 min.", "Together these used 27 vCPU-hours.", "These runs were for 5 cuts of its faces together."]}}